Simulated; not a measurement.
{"formula": "CaY5Te6", "space_group": "C2/m", "property": "Bader charges", "method": {"name": "r²SCAN+rVV10, with Bader's analysis of the density", "program": "our DFT code", "known_error": "In our tests on over 100 crystals, our DFT code's and VASP's mean charges of an element differed by 0.01 e in the median, and by about 0.3 e at most, in perchlorates, where our DFT code's match a calculation with all the electrons."}, "notes": ["A Bader charge is not an oxidation state: in a salt it's usually smaller, and in an alloy it also counts how the atoms share the space.", "Our own script averages the atoms' charges, and gives any maximum of the density on a bond between two like atoms of a non-metal or metalloid to those atoms.", "Electrons between the atoms, as in an electride, count as an atom's unless the density has a maximum there.", "The values leave out spin–orbit coupling."], "structure": {"cell": {"a": 7.538, "b": 13.114, "c": 7.533, "beta": 109.64}, "sites": [["Ca", "2a", 0, 0, 0], ["Y", "2d", 0, 0.5, 0.5], ["Y", "4g", 0, 0.3322, 0], ["Y", "4h", 0, 0.1651, 0.5], ["Te", "4i", 0.2514, 0, 0.7522], ["Te", "8j", 0.2489, 0.3332, 0.7481]], "relaxed_in": "r²SCAN+rVV10", "starting_structure": "a calculated one from the Alexandria database"}, "values": {"mean_charges_e": {"Ca": 1.39, "Y": 1.64, "Te": -1.6}, "mean_basin_volumes_Å3": {"Ca": 14.1, "Y": 17.4, "Te": 41.6}}, "ground_state": {"method": "r²SCAN+rVV10", "program": "our DFT code", "energy_above_hull_meV_per_atom": 35, "magnetic_order": "none"}, "run_times": {"this_property": ["Our DFT code, r²SCAN+rVV10 single point with Bader charges (12 atoms, 294 k-points): 24 s on 16 vCPUs (AMD EPYC)."]}}